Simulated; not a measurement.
{"formula": "Zr2AuZn", "space_group": "Amm2", "property": "Mössbauer parameters", "of": {"nucleus": "197Au"}, "method": {"name": "r²SCAN", "program": "dft", "known_error": "Those of linear gold(I) were 11 to 38% too small, and those of square-planar gold(III) up to 1.9 mm/s off, most of all where the measured one is near zero."}, "notes": ["Spin–orbit coupling is left out, which can move the gradients at and beside Au. In our tests it moved some heavy elements' by next to nothing, and Bi's in Bi₂Se₃ by over half.", "The line was fitted to shifts from −1.47 to +2.45 mm/s, so one outside that range may be further off."], "values": {"sites": {"Au": {"isomer_shift_mm_per_s": null, "quadrupole_splitting_mm_per_s": 3.73, "Vzz_1e21_V_per_m2": 35.0, "asymmetry": 0.18, "Vzz_axis": "along b"}}}, "structure": {"cell": {"a": 4.234, "b": 3.396, "c": 10.873}, "sites": [["Zr", "2a", 0, 0, 0], ["Zr", "2b", 0.5, 0, 0.3181], ["Au", "2a", 0, 0, 0.726], ["Zn", "2b", 0.5, 0, 0.5787]], "relaxed_in": "r²SCAN", "starting_structure": "a calculated one from the Alexandria database"}, "ground_state": {"method": "r²SCAN", "program": "dft", "energy_above_hull_meV_per_atom": 43, "magnetic_order": "none"}, "notes_on_the_results": {"notes": ["The parameters are for atoms at rest. Velocities are for the γ ray of 77.3 keV. The splitting has the sign of eQVzz, for the ground level's tabulated quadrupole moment Q of +547 mb (Stone, IAEA, INDC(NDS)-0833, 2021).", "At Au the isomer shift comes out as +6.06 mm/s.", "By Löwdin's projections in the DFT code, Au's d orbitals hold 9.52 electrons, and dxy + dx²−y² − (dxz + dyz)/2 − dz² is −0.04, with z along the axis of Vzz. These counts move charge from anions to cations, so they compare only between sites with like neighbours, and to about 0.03 electron. A positive imbalance makes Vzz more positive, but uneven p orbitals, which aren't counted, often outweigh it.", "The isomer shift is against a source in Pt, from the density at the nucleus by a straight line that is fitted to the measured shifts of 12 sites. It misses those by nearly a fifth of their range, so the shift isn't given as a value."]}, "run_times": {"this_property": ["r²SCAN single point with electric field gradients (4 atoms, 13,068 k-points): 94 s on 16 vCPUs (Intel Xeon).", "r²SCAN single point with electric field gradients on a coarser k-mesh as a check (4 atoms, 4,992 k-points): 55 s on 4 vCPUs (Intel Xeon).", "r²SCAN single point (4 atoms, 3,000 k-points): 91 s on 4 vCPUs (Intel Xeon).", "Together these used 35 vCPU-minutes."]}}